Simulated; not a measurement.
{"formula": "PmAcS3", "space_group": "Pnma", "property": "band gap", "method": {"name": "HSE06, without phonons or spin–orbit coupling, but for the values that name the coupling", "program": "our DFT code", "known_error": "In our tests on six semiconductors with 4f electrons in the core, HSE06's gap was narrower than the measured one, mostly an edge of absorption, by 0.35 eV on average and by up to 0.6."}, "notes": ["Real 4f levels can lie within the gap, and absorb light below it.", "The remaining notes are on the crystal's structure and ground state.", "Pm is calculated as trivalent, with its 4f electrons held in the core, so their moment and levels are left out. Its PAW file is pslibrary's, regenerated with an added f projector that was set by agreement with VASP.", "The ground state's values with spin–orbit coupling are our DFT code's without it, plus the changes that VASP finds in r²SCAN, since our DFT code can't add it with our PAW files that hold 4f electrons in the core."], "values": {"band_gap_eV": 1.83, "gap_type": "direct", "valence_top_at": "Γ", "conduction_bottom_at": "Γ", "least_direct_gap_eV": 1.83, "band_gap_with_spin_orbit_eV": 1.78, "least_direct_gap_with_spin_orbit_eV": 1.78}, "structure": {"cell": {"a": 7.628, "b": 4.199, "c": 15.85}, "sites": [["Pm", "4c", 0.2301, 0.25, 0.0445], ["Ac", "4c", 0.3569, 0.25, 0.801], ["S", "4c", 0.1281, 0.25, 0.4416], ["S", "4c", 0.3492, 0.25, 0.2149], ["S", "4c", 0.4879, 0.25, 0.6047]], "relaxed_in": "r²SCAN+rVV10", "starting_structure": "a calculated one from the Alexandria database"}, "ground_state": {"method": "r²SCAN+rVV10", "program": "our DFT code", "energy_above_hull_meV_per_atom": 0, "band_gap_eV": 1.35, "band_gap_with_spin_orbit_eV": 1.31, "magnetic_order_without_4f_moments": "none"}, "notes_on_the_results": {"notes": ["The gap with spin–orbit coupling is HSE06's, less the 0.05 eV that the coupling takes from the gap in VASP's r²SCAN on this structure. That is only an estimate. The least direct gap with it is estimated in the same way. The coupling can't be added in our DFT code, since our PAW files with 4f electrons in the core are only scalar-relativistic."]}, "run_times": {"this_property": ["Our DFT code, HSE06 single point with band energies (20 atoms, 18 k-points, bands at 4 k-points): 18 min on 32 vCPUs (Intel Xeon)."]}}